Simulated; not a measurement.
{"formula": "Pd5InP", "space_group": "P4/mmm", "property": "optical response and colour of a metal", "method": {"name": "r²SCAN", "program": "dft", "known_error": "In our tests on 21 metals, its reflectance near 633 nm missed the measured one by 4 percentage points in the median, but by 19 to 28 in copper, TiN and AuAl₂, and in an earlier test by 38 in VN."}, "notes": ["The spectrum is that of independent particles, without local fields or spin–orbit coupling. The free electrons' damping isn't calculated, but taken as 0.1 eV. The transitions between bands are smeared by 0.1 eV, and their lifetimes, which would smooth peaks and dips, are left out.", "A reflectance is a flat surface's at normal incidence, and the colour is that of its mirror reflection in daylight. They and ε are means over polarisations. The film is free-standing and has that mean ε, and the sunlight is AM1.5G. The sphere is far smaller than the wavelength, and a value for a range is a mean over photon energy.", "The lowest plasmon is taken as the first energy at which ε₁ rises through zero with an ε₂ under 2, or under 5 if that zero is sharp."], "values": {"unscreened_plasma_energy_of_free_electrons_eV": 3.42, "least_unscreened_plasma_energy_over_polarisations_eV": 3.18, "polarisation_of_plasmon_and_onset": "along c", "lowest_plasmon_eV": null, "interband_onset_eV": null, "reflectance_percent": {"450 nm": 59, "550 nm": 63, "633 nm": 61, "650 nm": 62}, "permittivity_at_633_nm": {"ε1": -5.6, "ε2": 25}, "interband_ε2": {"0.5 eV": 22, "0.75 eV": 40, "1 eV": 71, "1.25 eV": 43, "1.5 eV": 31, "2 eV": 24, "3 eV": 10, "5 eV": 5.3}, "plasmonic_quality_−ε1/ε2_at_633_nm": 0.22, "colour_CIELAB": {"L*": 83, "a*": -3, "b*": 3, "C*": 4}, "sunlight_absorbed_by_an_opaque_piece_percent": 38, "daylight_through_a_10_nm_film_percent": 19, "width_of_hyperbolic_range_eV": 0.0, "absorption_of_a_small_sphere_in_water_um2_per_um3": {"400 to 700 nm": 17, "700 to 1350 nm": 3.9}, "mean_interband_ε2_from_800_to_2500_nm": 44}, "structure": {"cell": {"a": 3.946, "c": 6.97}, "sites": [["Pd", "1a", 0, 0, 0], ["Pd", "4i", 0, 0.5, 0.299], ["In", "1c", 0.5, 0.5, 0], ["P", "1b", 0, 0, 0.5]], "relaxed_in": "r²SCAN", "starting_structure": "a calculated one from the Materials Project"}, "ground_state": {"method": "r²SCAN", "program": "dft", "energy_above_hull_meV_per_atom": 0, "magnetic_order": "none"}, "notes_on_the_results": {"notes": ["The free electrons' plasma energy is 3.42 eV (3.2 across c and 3.9 along c). The plasmon is given for light polarised along c, where the crystal conducts best. That polarisation's ε₁ first rises through zero at 0.52 eV, but with an ε₂ of 23 that is too damped to count as a plasmon. That polarisation has no plasmon up to 24 eV.", "Up to 8 eV, the mean ε₂ of the transitions between bands has a local peak of 71 at 1.0 eV. For light polarised along c, the ε₂ of the transitions between bands is already over 1 at 0.3 eV, the lowest energy that is looked at, so no onset is given.", "At 633 nm, by axis, ε is −10 + 27i across c and 3.3 + 22i along c. Depending on the polarisation, it reflects 66% across c and 53% along c, a contrast of 13 points.", "The absorption of a small sphere of it in water has no strong, clear peak between 0.5 and 5 eV, but rises to 68 μm² per μm³ by 5 eV. The sphere's plasmon needs ε₁ near −3.5 and a small ε₂.", "From 4.87 eV to 5.62 eV, ε₁ is negative for one polarisation and positive for another, and that is the widest of several such stretches. But to count as hyperbolic it has to be larger in size than ε₂ in both, and no such range is 0.05 eV wide. Within that stretch it comes nearest at 5.24 eV, where ε is −0.39 + 5.3i across c and 0.88 + 5.0i along c."]}, "run_times": {"this_property": ["r²SCAN single point with independent-particle optics (7 atoms, 512 k-points, 59 empty bands): 3.6 min on 4 vCPUs (AMD EPYC)."]}}